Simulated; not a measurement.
{"formula": "BaAu2Ga5", "space_group": "Immm", "property": "optical response and colour of a metal", "method": {"name": "r²SCAN", "program": "dft", "known_error": "In our tests on 21 metals, its reflectance near 633 nm missed the measured one by 4 percentage points in the median, but by 19 to 28 in copper, TiN and AuAl₂, and in an earlier test by 38 in VN."}, "notes": ["The spectrum is that of independent particles, without local fields or spin–orbit coupling. The free electrons' damping isn't calculated, but taken as 0.1 eV. The transitions between bands are smeared by 0.1 eV, and their lifetimes, which would smooth peaks and dips, are left out.", "A reflectance is a flat surface's at normal incidence, and the colour is that of its mirror reflection in daylight. They and ε are means over polarisations. The film is free-standing and has that mean ε, and the sunlight is AM1.5G. The sphere is far smaller than the wavelength, and a value for a range is a mean over photon energy.", "r²SCAN puts the filled d bands of Au too high, so any transitions from them begin too low, in a true metal by some tenths of an eV.", "The lowest plasmon is taken as the first energy at which ε₁ rises through zero with an ε₂ under 2, or under 5 if that zero is sharp. The strongest peak of energy loss can lie far higher. Over 8 eV ε₁ often grazes zero, so the plasmon can be many eV wide, and another zero could have counted. Its energy hasn't been tested against measurement."], "structure": {"cell": {"a": 4.443, "b": 7.266, "c": 10.323}, "sites": [["Ba", "2a", 0, 0, 0], ["Au", "4j", 0.5, 0, 0.2579], ["Ga", "2d", 0.5, 0, 0.5], ["Ga", "8l", 0, 0.1861, 0.361]], "relaxed_in": "r²SCAN", "starting_structure": "a guess, made by putting other elements into a known structure and scaling its cell"}, "values": {"unscreened_plasma_energy_of_free_electrons_eV": 4.75, "least_unscreened_plasma_energy_over_polarisations_eV": 4.25, "polarisation_of_plasmon_and_onset": "along c", "lowest_plasmon_eV": 12.7, "interband_onset_eV": null, "reflectance_percent": {"450 nm": 66, "550 nm": 65, "633 nm": 65, "650 nm": 65}, "permittivity_at_633_nm": {"ε1": -7.5, "ε2": 27}, "interband_ε2": {"0.5 eV": 66, "0.75 eV": 60, "1 eV": 49, "1.25 eV": 37, "1.5 eV": 34, "2 eV": 26, "3 eV": 13, "5 eV": 4.4}, "plasmonic_quality_−ε1/ε2_at_633_nm": 0.28, "colour_CIELAB": {"L*": 84, "a*": 0, "b*": -1, "C*": 1}, "sunlight_absorbed_by_an_opaque_piece_percent": 33, "daylight_through_a_10_nm_film_percent": 16, "width_of_hyperbolic_range_eV": 0.0, "absorption_of_a_small_sphere_in_water_um2_per_um3": {"400 to 700 nm": 12, "700 to 1350 nm": 3.8}, "mean_interband_ε2_from_800_to_2500_nm": 47}, "ground_state": {"method": "r²SCAN", "program": "dft", "energy_above_hull_meV_per_atom": 52, "magnetic_order": "none"}, "notes_on_the_results": {"notes": ["The free electrons' plasma energy is 4.75 eV (4.9 along a, 4.3 along b and 5.0 along c). The plasmon is given for light polarised along c, where the crystal conducts best. With the transitions between bands, the lowest plasmon lies at 12.70 eV, where that polarisation's ε₁ rises through zero and ε₂, with the free electrons' part, is 0.70.", "For light polarised along c, the ε₂ of the transitions between bands is already over 1 at 0.3 eV, the lowest energy that is looked at, so no onset is given. A clear window, in which it stays under 1 just above the plasmon, is looked for only where the plasmon lies under 5 eV.", "At 633 nm, by axis, ε is −13 + 27i along a, 2.2 + 29i along b and −12 + 25i along c. Depending on the polarisation, it reflects 68% along a, 58% along b and 67% along c, a contrast of 10 points.", "The absorption of a small sphere of it in water has no strong, clear peak between 0.5 and 5 eV, but rises to 117 μm² per μm³ by 5 eV. The sphere's plasmon needs ε₁ near −3.5 and a small ε₂.", "From 1.26 eV to 2.12 eV, ε₁ is negative for one polarisation and positive for another. But to count as hyperbolic it has to be larger in size than ε₂ in both, and no such range is 0.05 eV wide. Within that stretch it comes nearest at 1.84 eV, where ε is −16 + 29i along a, 3.8 + 27i along b and −12 + 26i along c."]}, "run_times": {"this_property": ["r²SCAN single point with independent-particle optics (8 atoms, 360 k-points, 111 bands, k·p interpolation between the k-points): 1.9 min on 4 vCPUs (Intel Xeon)."]}}